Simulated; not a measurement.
{"formula": "ZrTi7N8", "space_group": "Fm-3m", "property": "vacancy", "of": {"defect": "Zr vacancy", "charge": 0}, "method": {"name": "r²SCAN supercell, relaxed in a fixed cell", "program": "dft", "known_error": "In 25 pure metals the vacancy's energy was 0.3 eV from the measured one on average and up to 1.1 eV off; no alloy or metallic compound was checked, and of magnetic compounds only two oxides, whose O vacancies were 0.3 and 0.9 eV too high."}, "notes": ["It is in a supercell of 96 atoms that repeats every 10.5 Å.", "In the compound the chemical potential of Zr is at most its element's, and wherever it is lower, the vacancy costs less by as much."], "structure": {"cell": {"a": 8.569}, "sites": [["Zr", "4a", 0, 0, 0], ["Ti", "4b", 0.5, 0.5, 0.5], ["Ti", "24d", 0, 0.25, 0.25], ["N", "8c", 0.25, 0.25, 0.25], ["N", "24e", 0.2561, 0, 0]], "relaxed_in": "r²SCAN", "starting_structure": "an ordered model of a disordered alloy, made by putting other elements into a structure from the Materials Project or the Crystallography Open Database and relaxing it with the learned potential PET-OMat"}, "values": {"formation_energy_with_its_atom_put_in_its_element_eV": 2.53, "the_same_with_no_atom_moved_eV": 3.63, "element_as": "ω-Zr (space group P6/mmm, lower in r²SCAN than its usual form)", "change_of_net_moment_muB": 0.0}, "ground_state": {"method": "r²SCAN", "program": "dft", "energy_above_hull_meV_per_atom": 33, "magnetic_order": "none"}, "notes_on_the_results": {"notes": ["Relaxing moves the nearest atoms: 6 N by under 0.01 Å on average.", "A learned potential (PET-OMat) gave DFT its first guess, and found no other low minimum by pushing the atoms around this vacancy."]}, "run_times": {"this_property": ["The learned potential PET-OMat, relaxations of a supercell with a vacancy (95 atoms, 1 defect position): 27 s on 16 vCPUs (AMD EPYC).", "r²SCAN relaxation in a fixed cell, 2 runs (3×3×3 k-mesh): 43 s (95 atoms, 4 steps) and 57 s (96 atoms, 5 steps) on 16 vCPUs (AMD EPYC).", "r²SCAN single point, 4 runs (95 atoms): from 35 s (3×3×3 k-mesh) to 3.2 min (180 k-points) on 16 vCPUs (AMD EPYC), summing to 5.9 min.", "r²SCAN single point, 2 runs (16 atoms): 20 s (162 k-points) and 2.0 min (1,080 k-points) on 4 vCPUs.", "Together these used 2.3 vCPU-hours.", "Its runs, timed or not, include those on the perfect crystal, but not any shared ones behind its element's energy."]}}